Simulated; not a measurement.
{"formula": "C", "space_group": "Fd-3m", "property": "a dopant's or impurity's charge states, levels and formation energy", "of": {"defect": "interstitial Co"}, "series": ["Guests between the atoms in C (Fd-3m)", "Co between the atoms in different crystals"], "results": {"r²SCAN": {"method": {"name": "r²SCAN supercell at one k-point, searched from several starting structures in PBEsol, corrected for its size, and set against HSE06's band edges, with the energies of the states that are stable or nearly so from a larger supercell of 280 atoms", "program": "VASP 6.6.1 for the supercells and the alignment of the band edges, and our DFT code for the host's permittivities, gap in HSE06 and competing phases, with our own scripts for the search, the relaxations and the size correction", "known_error": "As it's run here, against 10 measured levels of interstitials (all in Si or Ge), this method was 0.08 eV off on average, or 7% of the gap (18% at worst), where guessing mid-gap is 27% off. Any that it didn't find in the gap (2) count as at its edge. That passed our mark. The tests of the method as it's run here weren't blind: the calculation, and our rules for which values count, were refined after results on those cases had been seen, though nothing was fitted to them. Formation energies were checked only for 8 interstitial 3d metals in Si, and were 0.43 eV (16%) from measured ones on average, and mostly too low.", "formation_energies": "They are VASP's, all lowered by 0.19 eV, which is our DFT code's difference from it on single points at a charge of 0, each with its own elements. That is because VASP's PAW files here are lighter."}, "values": {"host_band_gap_in_HSE06_eV": 5.3, "stable_charges": [1, 0, -1], "further_charges_may_be_stable": true, "transition_levels": [{"charges": "+1/0", "above_valence_band_eV": 1.71, "below_conduction_band_eV": 3.59}, {"charges": "0/-1", "above_valence_band_eV": 3.06, "below_conduction_band_eV": 2.24}], "formation_energy_with_fermi_level_at_valence_band_top_eV": {"+2": 13.27, "+1": 13.21, "0": 14.92, "-1": 17.98}, "formation_energy_with_fermi_level_in_mid_gap_eV": 14.92, "growth_for_these_energies": {"favours_the_defect": "most", "chemical_potentials_from_elements_at_0_K_eV": {"Co": 0.0}, "in_equilibrium_with": ["elemental Co"]}, "unpaired_electrons": {"+1": 2, "0": 1, "-1": 0}}, "bader_charges": {"method": "Bader's partition of r²SCAN's density in our DFT code, on VASP's structures and spins, in units of e. They are usually much smaller than formal charges.", "by_the_cell's_charge": {"+1": {"guest": 0.8, "nearest_neighbours": [{"element": "C", "count": 10, "mean_charge": -0.13, "in_the_perfect_crystal": 0.0}]}, "0": {"guest": 0.68, "nearest_neighbours": [{"element": "C", "count": 8, "mean_charge": -0.13, "in_the_perfect_crystal": 0.0}]}, "−1": {"guest": 0.57, "nearest_neighbours": [{"element": "C", "count": 7, "mean_charge": -0.14, "in_the_perfect_crystal": 0.0}]}}}, "second_code": {"method": "Our DFT code repeated the stable states in r²SCAN as single points on VASP's structures and spins, with its own PAW files and its own energies of the elements. It then searched each for a lower electronic state, with the spin free and the atoms held. The structures, the band edges, any change in a larger supercell and any hydrogen-like estimate are taken from the first calculation, so those aren't checked.", "levels_above_valence_band": {"(+1/0)": {"VASP_eV": 1.71, "dft_eV": 1.72, "difference_as_percent_of_the_gap": 0.3}, "(0/−1)": {"VASP_eV": 3.06, "dft_eV": 3.07, "difference_as_percent_of_the_gap": 0.1}}, "formation_energy_from_the_elements_in_mid_gap": {"VASP_eV": 15.11, "dft_eV": 14.92, "difference_as_percent": -1.3}, "search_by_charge": {"+1": "It found no state more than 0.05 eV lower.", "0": "It found no state more than 0.05 eV lower.", "−1": "It found no state more than 0.05 eV lower."}}, "g0w0": {"method": "Our DFT code ran G₀W₀ from r²SCAN, without spin–orbit coupling, on the host's own cell, with a k-mesh of 6×6×6, and on the defect's closed shells, with the supercell's 128 sites and one k-point. A closed shell's quasiparticle gives the level with the atoms held, and our own code corrects that for the cell's size, taking its charge as a point. VASP's energy of the relaxation that follows is added where an electron leaves, and subtracted where one arrives. A level that takes several electrons at once is the mean of its steps. These levels weren't converged in the cell's size or checked against measurements, and a d or f level can depend strongly on the functional from which G₀W₀ starts.", "host's_gap_eV": 5.78, "levels": {"(0/−1)": {"r²SCAN's_level_as_percent_of_HSE06's_gap": 58, "G₀W₀'s_level_above_its_valence_band_eV": 3.35, "as_percent_of_its_gap": 58, "steps": [{"from_charge": -1, "to_charge": 0, "G₀W₀'s_level_with_the_atoms_held_eV": 3.1, "r²SCAN's_relaxation_energy_eV": 0.3, "change_in_a_larger_supercell_eV": -0.05}]}}}}, "HSE06": {"method": {"name": "HSE06 supercell at one k-point, with the atoms relaxed from where r²SCAN left them after a search in PBEsol, and also from where the other hybrid did, and corrected for its size, with r²SCAN's changes of energy in a larger supercell of 280 atoms", "program": "Our DFT code, after the semilocal runs in VASP 6.6.1, with our own scripts for the search, the relaxations and the size correction", "known_error": "As it's run here, against 9 measured levels of interstitials (all in Si or Ge), this method was 0.13 eV off on average, or 12% of the gap (28% at worst), where guessing mid-gap is 26% off. Any that it didn't find in the gap (2) count as at its edge. That missed our pass mark, since it lacked over a fifth of the levels. It gave no value for 1 more. The tests of the method as it's run here weren't blind: the calculation, and our rules for which values count, were refined after results on those cases had been seen, though nothing was fitted to them."}, "values": {"host_band_gap_eV": 5.3, "stable_charges": [1, 0, -1], "further_charges_may_be_stable": true, "transition_levels": [{"charges": "+1/0", "above_valence_band_eV": 1.91, "below_conduction_band_eV": 3.39}, {"charges": "0/-1", "above_valence_band_eV": 2.95, "below_conduction_band_eV": 2.35}]}}, "DD-RSH-CAM": {"method": {"name": "DD-RSH-CAM supercell at one k-point, with the atoms relaxed from where r²SCAN left them after a search in PBEsol, and also from where the other hybrid did, and corrected for its size, with r²SCAN's changes of energy in a larger supercell of 280 atoms", "program": "Our DFT code, after the semilocal runs in VASP 6.6.1, with our own scripts for the search, the relaxations and the size correction", "known_error": "As it's run here, against 9 measured levels of interstitials (all in Si or Ge), this method was 0.23 eV off on average, or 20% of the gap (54% at worst), and mostly too high, where guessing mid-gap is 26% off. Any that it didn't find in the gap (2) count as at its edge. That missed our pass mark, since it lacked over a fifth of the levels. It gave no value for 1 more. The tests of the method as it's run here weren't blind: the calculation, and our rules for which values count, were refined after results on those cases had been seen, though nothing was fitted to them."}, "values": {"host_band_gap_eV": 5.56, "stable_charges": [1, 0, -1], "further_charges_may_be_stable": true, "transition_levels": [{"charges": "+1/0", "above_valence_band_eV": 2.65, "below_conduction_band_eV": 2.91}, {"charges": "0/-1", "above_valence_band_eV": 3.52, "below_conduction_band_eV": 2.04}]}}}, "formation_energy_from_the_elements_in_mid_gap": {"about": "The guest comes from its element at 0 K, and any atom that it replaces returns to its own, so no compound limits their chemical potentials. The Fermi level is in the middle of HSE06's gap, and each method has its own lowest charge there. The elements have r²SCAN's structures and magnetic orders in each method, but for weak moments and moves worth under 0.05 eV, and any change that r²SCAN found in a larger supercell is added in each. Unless it's noted otherwise, the r²SCAN and rev-vdW-DF2 values are VASP's, shifted by our DFT code's difference from it on single points in r²SCAN. The HSE06 value comes from the same code and supercells as its levels, with no dispersion forces. The rev-vdW-DF2 value comes from single points in VASP on r²SCAN's structures and spins, at each charge within 0.5 eV of the lowest in r²SCAN. HSE06's and rev-vdW-DF2's formation energies haven't been checked against measurements. HSE06's value rests on elemental Co, and a hybrid is poorly suited to a magnetic metal.", "r²SCAN": {"program": "VASP, shifted towards our DFT code", "charge": 0, "energy_eV": 14.92}, "HSE06": {"program": "our DFT code", "charge": 0, "energy_eV": 14.83, "by_charge_with_fermi_level_at_valence_band_top_eV": {"+1": 12.92, "0": 14.83, "−1": 17.77}}, "rev-vdW-DF2": {"program": "VASP, shifted towards our DFT code", "charge": 0, "energy_eV": 14.48}, "agreement": {"on_the_sign": "they agree", "spread_eV": 0.44, "spread_as_percent_of_the_mean_size": 3}}, "explaining_quantities": {"about": "These are for the first supercell, and the charges that came out stable, except those whose energy is only an estimate. Each functional relaxes from the last one's structure, and stops once it's predicted to gain under 8 meV more (16 in r²SCAN, after its first step), so distances may be a few hundredths of an Å off its own minimum, or still the last one's. One k-point can split bonds that should be equal, by as much as 6% for a soft centre in a narrow gap, and so a splitting of that size doesn't show a real distortion. A guest's move off its site may be false too. Orbitals are Kohn–Sham ones at the supercell's one k-point, which misses the band edges, and count from that functional's own valence-band top with no correction for the cell's charge, so they aren't transition levels. The nearest atoms needn't all be bonded.", "host_band_edges_on_r²SCAN's_structure_with_the_mean_potentials_aligned": {"r²SCAN": {"valence_band_top_eV": 0.0, "conduction_band_bottom_eV": 4.33}, "HSE06": {"valence_band_top_eV": -0.6, "conduction_band_bottom_eV": 4.7}}, "host_static_permittivity_in_r²SCAN_principal_values": [5.8, 5.8, 5.8], "r²SCAN": {"moments_and_shares": "within VASP's atomic spheres", "by_charge": {"+1": {"nearest_atoms_Å": {"C": [1.67, 1.73, 1.78, 1.79, 1.8, 1.89, 1.9, 1.94, 1.95, 2.04]}, "largest_move_of_a_host_atom_Å": 0.35, "the_cell's_moment_μB": 2, "moment_on_the_guest_μB": 1.17, "highest_filled_orbital": {"eV": 0.3, "percent_on_the_guest": 32}, "lowest_empty_orbital": {"eV": 1.69, "percent_on_the_guest": 63}}, "0": {"nearest_atoms_Å": {"C": [1.67, 1.77, 1.78, 1.8, 1.82, 1.83, 1.85, 1.99, 2.04, 2.06]}, "largest_move_of_a_host_atom_Å": 0.44, "the_cell's_moment_μB": 1, "moment_on_the_guest_μB": 0.56, "highest_filled_orbital": {"eV": 1.41, "percent_on_the_guest": 62}, "lowest_empty_orbital": {"eV": 2.3, "percent_on_the_guest": 55}}, "-1": {"nearest_atoms_Å": {"C": [1.72, 1.72, 1.73, 1.78, 1.78, 1.79, 1.96, 2.12, 2.12, 2.12]}, "largest_move_of_a_host_atom_Å": 0.34, "the_cell's_moment_μB": 0, "highest_filled_orbital": {"eV": 2.08, "percent_on_the_guest": 66}, "lowest_empty_orbital": {"eV": 4.59, "percent_on_the_guest": 5}}}}, "HSE06": {"moments_and_shares": "Hirshfeld's and Voronoi's, in our DFT code", "by_charge": {"+1": {"nearest_atoms_Å": {"C": [1.72, 1.73, 1.73, 1.73, 1.9, 1.9, 1.9, 1.9, 1.9, 1.91]}, "largest_move_of_a_host_atom_Å": 0.19, "the_cell's_moment_μB": 2, "moment_on_the_guest_μB": 1.36, "highest_filled_orbital": {"eV": -0.21, "percent_on_the_guest": 12}, "lowest_empty_orbital": {"eV": 3.17, "percent_on_the_guest": 41}}, "0": {"nearest_atoms_Å": {"C": [1.68, 1.75, 1.77, 1.8, 1.82, 1.82, 1.84, 1.98, 2.04, 2.06]}, "largest_move_of_a_host_atom_Å": 0.44, "the_cell's_moment_μB": 1, "moment_on_the_guest_μB": 0.65, "highest_filled_orbital": {"eV": 1.21, "percent_on_the_guest": 44}, "lowest_empty_orbital": {"eV": 3.67, "percent_on_the_guest": 35}}, "-1": {"nearest_atoms_Å": {"C": [1.72, 1.72, 1.72, 1.77, 1.77, 1.78, 2.02]}, "largest_move_of_a_host_atom_Å": 0.34, "the_cell's_moment_μB": 0, "highest_filled_orbital": {"eV": 1.68, "percent_on_the_guest": 45}, "lowest_empty_orbital": {"eV": 5.49, "percent_on_the_guest": 3}}}}, "DD-RSH-CAM": {"moments_and_shares": "Hirshfeld's and Voronoi's, in our DFT code", "by_charge": {"+1": {"nearest_atoms_Å": {"C": [1.72, 1.72, 1.72, 1.73, 1.9, 1.9, 1.91, 1.91, 1.91, 1.91]}, "largest_move_of_a_host_atom_Å": 0.19, "the_cell's_moment_μB": 2, "moment_on_the_guest_μB": 1.55, "highest_filled_orbital": {"eV": -0.29, "percent_on_the_guest": 7}, "lowest_empty_orbital": {"eV": 4.32, "percent_on_the_guest": 28}}, "0": {"nearest_atoms_Å": {"C": [1.67, 1.67, 1.72, 1.82, 1.83, 1.89, 1.92, 1.93, 1.95]}, "largest_move_of_a_host_atom_Å": 0.37, "the_cell's_moment_μB": 1, "moment_on_the_guest_μB": 0.96, "highest_filled_orbital": {"eV": 1.49, "percent_on_the_guest": 33}, "lowest_empty_orbital": {"eV": 5.03, "percent_on_the_guest": 25}}, "-1": {"nearest_atoms_Å": {"C": [1.72, 1.72, 1.73, 1.76, 1.76, 1.77, 2.07]}, "largest_move_of_a_host_atom_Å": 0.34, "the_cell's_moment_μB": 0, "highest_filled_orbital": {"eV": 1.54, "percent_on_the_guest": 61}, "lowest_empty_orbital": {"eV": 5.78, "percent_on_the_guest": 3}}}}}, "structure": {"host": {"relaxed_in": "r²SCAN", "relaxed_by": "our DFT code", "origin_choice": 2, "cell": {"a": 3.56}, "sites": [["C", "8a", 0.125, 0.125, 0.125]], "starting_structure": "a measured one from the Crystallography Open Database"}, "defect_in_r²SCAN": {"supercell_vectors_Å": [[7.119, -7.119, 0.0], [7.119, 0.0, 7.119], [0.0, -7.119, 7.119]], "the_16_nearest_atoms_from_the_guest_by_charge_Å": {"+1": [["C", -1.09, 1.1, -0.65], ["C", 1.08, -1.03, -0.89], ["C", -0.88, -1.02, 1.17], ["C", 1.02, 0.9, 1.15], ["C", 0.19, -0.17, -1.78], ["C", -1.89, 0.04, 0.16], ["C", -0.01, 1.89, 0.18], ["C", 0.03, -1.93, 0.19], ["C", 1.95, -0.02, 0.17], ["C", 0.06, -0.05, 2.04], ["C", -0.83, -0.95, -2.53], ["C", 0.96, 0.85, -2.53], ["C", -2.65, -0.91, -0.73], ["C", 0.93, 2.66, -0.73], ["C", -0.85, -2.73, -0.72], ["C", -1.73, -1.8, -1.6]], "0": [["C", 0.78, 1.03, -1.06], ["C", -1.13, 0.63, 1.21], ["C", -1.11, -1.22, -0.67], ["C", 0.0, 1.8, -0.05], ["C", -0.01, 0.0, -1.82], ["C", 1.78, -0.29, 0.26], ["C", 0.87, -1.17, 1.13], ["C", -1.97, -0.22, 0.18], ["C", -0.12, -0.21, 2.03], ["C", -0.11, -2.05, 0.18], ["C", 0.81, 2.53, 0.99], ["C", -1.01, 2.56, -0.78], ["C", 2.58, 0.7, 1.04], ["C", 0.81, -1.03, -2.56], ["C", -1.01, 0.75, -2.59], ["C", 2.58, -1.07, -0.73]], "-1": [["C", -0.58, 0.88, -1.36], ["C", -0.87, -1.36, 0.6], ["C", 1.37, 0.6, 0.88], ["C", -1.73, -0.39, -0.13], ["C", 0.39, -0.13, 1.73], ["C", 0.14, 1.74, -0.39], ["C", 1.14, -1.12, -1.13], ["C", 0.17, -2.1, -0.24], ["C", 0.25, -0.16, -2.1], ["C", 2.1, -0.24, -0.17], ["C", -2.47, 0.63, 0.68], ["C", -0.62, 0.69, 2.48], ["C", -0.68, 2.48, 0.63], ["C", -1.53, 1.54, 1.54], ["C", -2.48, -1.13, -1.14], ["C", 1.14, -1.13, 2.49]]}}}, "notes": {"on all the methods": ["Charges from +3 to −1 were calculated, in a supercell of 128 atoms whose images lie 10.1 Å apart. There, at one mean-value k-point, away from Γ, VASP relaxed 126 defect structures with PBEsol, and then, with r²SCAN, the best at each charge that the defect held. A relaxation stops, often at its first step in the second functional, once it is predicted to gain under 4 meV more in the first or 8 meV in the second (16 after its first step), and that gain is counted. One that runs out of steps may have up to 50 meV left. The size correction (after Kumagai and Oba) uses a static permittivity of 5.8. Of the structures in PBEsol, 96 began from random places, at charges of +2, +1, 0 and −1. An earlier best structure at each such charge was also relaxed further in PBEsol, towards a tolerance of 0.2 meV. Where PBEsol left other forms near the best there, the lowest few were relaxed in r²SCAN too. That stage, with its finds carried to nearby charges, lowered the first supercell's own state by 0.08 eV at +3, 0.05 eV at +1, 0.44 eV at 0 and 0.76 eV at −1.", "Only its likeliest places and some random ones were calculated, so a lower one may have been missed.", "A guest that takes a host atom's site, and leaves that atom between the others, can count as this defect too, but the search often misses such forms. The values aren't compared with those of the two as separate defects, which may cost less.", "Only the nearest neighbours are listed, so longer bonds may be left out.", "Every value leaves out spin–orbit coupling, which in r²SCAN hardly changes the host's gap.", "The host was relaxed with its symmetry kept. On a coarser k-mesh that both codes took, VASP's gap with the supercell's PAW files differs from our DFT code's in HSE06 by −0.018 eV (−0.3%), and in DD-RSH-CAM by −0.009 eV (−0.2%).", "DD-RSH-CAM's share of exact exchange comes from the electronic permittivity in r²SCAN, and wasn't made self-consistent. Fitted to the screening in the random-phase approximation on r²SCAN's bands, its inverse range is 1.68 Å⁻¹.", "The search can still miss a lower structure. In 91 settled defects of a random sample, twelve further random starting structures at each charge that they held lowered the least energy at some Fermi level by over 0.1 eV in 11, in r²SCAN's first supercell. The median of those falls was 0.4 eV (17% of the gap), and the largest 1.9 eV. Counting unstable charges too, 27 of 424 states fell by over 0.1 eV. This record's search had one more round than was tested there, and how often that still misses a structure wasn't measured.", "At a charge of +3, +1 and 0, the search's last stage replaced its earlier state, for a gain of under 0.5 eV. That earlier state could still be the lower in a larger supercell or a hybrid.", "To scale any error here, 0.1 eV is 1.9% of this crystal's gap in HSE06. The tests and other runs of ours that the methods' notes cite mostly used earlier builds of the programs."], "on r²SCAN": ["Aligned by the mean electrostatic potential, HSE06's valence-band top lies 0.60 eV below r²SCAN's, and its conduction-band bottom 0.38 eV above r²SCAN's, whose gap is 4.33 eV with the supercell's settings. Unless it is said below, a deep level stays put while those edges move, so its depth changes by that edge's shift.", "With r²SCAN, VASP also relaxed the states that are stable or nearly so in a larger supercell, of 280 atoms whose images lie 12.8 Å apart, and corrected them likewise. That changed their energies by +0.02 eV at +2, −0.18 eV at +1, −0.28 eV at 0 and −0.32 eV at −1. The results include those changes, while the structures and the relaxation that follows a capture are the first cell's. Any other charge takes the change of the nearest one that was repeated. Counting from the valence-band top, the first cell alone gave (+2/+1) at 0.14 eV; (+1/0) at 1.81 eV; (0/−1) at 3.11 eV. A still larger cell might move the formation energy by up to as much again, either way.", "At a charge of +1, with two unpaired electrons and 60% of the atoms' spin on one Co, it has 10 C at 1.67 to 2.04 Å. At a charge of 0, with one unpaired electron and 55% of the atoms' spin on one Co, it has 8 C at 1.67 to 1.99 Å. At a charge of −1, it has 7 C at 1.72 to 1.96 Å.", "By the forces that set off that motion, the phonons' mean energy is 72 meV. That makes the band 0.35 eV wide at half its height in the cold, and 0.37 eV at 300 K. The two states' parabolas cross 6.3 eV up, which is the classical barrier to capture without light. Any error in HSE06's gap passes into these energies. Stiff modes rule the phonons' mean energy, and far softer ones the atoms' motion, so that Huang–Rhys factor can't be trusted. This isn't the light of a transition within Co's own d or f shells, which wasn't calculated. In our tests of an earlier version of this method in GaN, emission peaks were 0.15 to 0.9 eV too low, or 4 to 26% of its gap.", "Where Co has a partly filled d or f shell, its levels are less sure, since r²SCAN misplaces such a shell. The search stops at a charge of −1, though the defect may have room for more electrons. So a level may be missing, and the formation energy too high where the Fermi level is high.", "With the Fermi level at the valence-band top, the formation energy is 14.36 eV at a charge of +3. By these runs that charge is never stable, and in a larger cell the defect may not keep it.", "The size correction reaches 1.8 eV in the first supercell, so the energy at a charge of +2 is less sure. HSE06 often makes so wide a gap too narrow, by a few tenths of an eV or, in the widest, by over 2 eV, so levels may lie further from one edge or both than is given, and one just inside the true gap may be missed. The edges' error also passes into the formation energies of charged states, and of those with a shallow or localised carrier.", "The chemical potentials rest on energies at 0 K in r²SCAN, by our DFT code, of the elements, the host and any competing phases, each relaxed within its symmetry and searched for lower magnetic states in small cells. Those phases were picked from lists of known and predicted crystals by earlier calculations and learned potentials' estimates, so one may have been missed. Unmeasured cells that seem to be only the host with a little of the guest weren't counted."], "on HSE06": ["Our DFT code then relaxed the perfect cell and seven of the defect's structures in HSE06, on the same lattice. The perfect cell's atoms hardly moved. The valence-band top is the perfect cell's highest level, moved by HSE06's step from its k-point to the true top, and the gap of 5.3 eV is HSE06's by our DFT code.", "At each structure's end our DFT code searched for a lower electronic state, with the net spin free. The atoms were held in that search, so it can miss a state that is lower only once they have moved. For the states that count it found none more than 0.03 eV lower.", "At a charge of +1 the defect was also relaxed from the structure and spin that it has in DD-RSH-CAM, which gave the state that counts, whose gain on relaxing is from there. At a charge of 0 the defect was also relaxed from the structure and spin that it has in DD-RSH-CAM, which gave no clearly lower state that it holds tightly.", "With r²SCAN, VASP also relaxed the states that are stable or nearly so in a larger supercell, of 280 atoms whose images lie 12.8 Å apart, and corrected them likewise. That changed their energies by +0.02 eV at +2, −0.18 eV at +1, −0.28 eV at 0 and −0.32 eV at −1. HSE06 wasn't run in that cell, and its energies at those charges are given the same changes. Any other charge takes the change of the nearest one that was repeated.", "As the Fermi level rises through the gap, the defect's charge goes from +1 to 0, then −1. (+1/0) lies 1.91 eV above the valence-band top and 3.39 eV below the conduction-band bottom. (0/−1) lies 2.95 eV above the valence-band top and 2.35 eV below the conduction-band bottom.", "At a charge of +1, with two unpaired electrons and 69% of the atoms' spin on one Co, it has 10 C at 1.72 to 1.91 Å. At a charge of 0, with one unpaired electron and 61% of the atoms' spin on one Co, it has 9 C at 1.68 to 2.04 Å. At a charge of −1, it has 7 C at 1.72 to 2.02 Å.", "The defect's own relaxation in HSE06 gained 0.02 eV at +3, 0.11 eV at +2, 0.01 eV at +1, 0.01 eV at 0 and 0.06 eV at −1.", "At a charge of −1 the defect can capture a hole from the valence-band top, which frees 2.95 eV. Its luminescence isn't settled, since in one parabola the forces would account for under half of the relaxation within the cell (as where a bond forms or breaks, or more rarely where one k-point sets the two states' unlike orientations apart in energy). The atoms then move, by 4.0 amu^½ Å in mass-weighted distance. Any error in HSE06's gap passes into these energies.", "Where Co has a partly filled d or f shell, its levels are less sure, since its starting structures and spins come from semilocal functionals, and a hybrid too can misplace such a shell. The search stops at a charge of −1, though the defect may have room for more electrons. So a level may be missing where the Fermi level is high.", "HSE06 often makes so wide a gap too narrow, by a few tenths of an eV or, in the widest, by over 2 eV, so levels may lie further from one edge or both than is given, and one just inside the true gap may be missed."], "on DD-RSH-CAM": ["Our DFT code then relaxed the perfect cell and seven of the defect's structures in DD-RSH-CAM, on the same lattice. The perfect cell's atoms hardly moved. The valence-band top is the perfect cell's highest level, moved by DD-RSH-CAM's step from its k-point to the true top, and the gap of 5.6 eV is DD-RSH-CAM's by our DFT code. DD-RSH-CAM's share of exact exchange falls from 100% at short range to 17% at long range, which is the inverse of the crystal's electronic permittivity, and is half way between at 0.3 Å.", "At each structure's end our DFT code searched for a lower electronic state, with the net spin free. The atoms were held in that search, so it can miss a state that is lower only once they have moved. At a charge of +3 the state that counts is that search's, with two unpaired electrons, and lies 0.56 eV below the state with no net spin from which the search began, which is part of its gain on relaxing.", "At a charge of +1 the defect was also relaxed from the structure and spin that it has in HSE06, which gave no clearly lower state that it holds tightly. At a charge of 0 the defect was also relaxed from the structure and spin that it has in HSE06, which gave no clearly lower state that it holds tightly.", "With r²SCAN, VASP also relaxed the states that are stable or nearly so in a larger supercell, of 280 atoms whose images lie 12.8 Å apart, and corrected them likewise. That changed their energies by +0.02 eV at +2, −0.18 eV at +1, −0.28 eV at 0 and −0.32 eV at −1. DD-RSH-CAM wasn't run in that cell, and its energies at those charges are given the same changes. Any other charge takes the change of the nearest one that was repeated.", "As the Fermi level rises through the gap, the defect's charge goes from +1 to 0, then −1. (+1/0) lies 2.65 eV above the valence-band top and 2.91 eV below the conduction-band bottom. (0/−1) lies 3.52 eV above the valence-band top and 2.04 eV below the conduction-band bottom.", "That puts (+1/0) 3.59 eV and (0/−1) 2.24 eV below HSE06's conduction-band bottom.", "At a charge of +1, with two unpaired electrons and 74% of the atoms' spin on one Co, it has 10 C at 1.72 to 1.91 Å. At a charge of 0, with one unpaired electron and 77% of the atoms' spin on one Co, it has 9 C at 1.67 to 1.95 Å. At a charge of −1, it has 7 C at 1.72 to 2.07 Å.", "The defect's own relaxation in DD-RSH-CAM gained 0.64 eV at +3, 0.23 eV at +2, 0.27 eV at +1, 0.25 eV at 0 and 0.13 eV at −1.", "At a charge of +1 the defect can capture an electron from the conduction-band bottom, which frees 2.91 eV. Its luminescence isn't settled, since in one parabola the forces would account for under half of the relaxation within the cell (as where a bond forms or breaks, or more rarely where one k-point sets the two states' unlike orientations apart in energy). The atoms then move, by 2.7 amu^½ Å in mass-weighted distance. Any error in DD-RSH-CAM's gap passes into these energies.", "Where Co has a partly filled d or f shell, its levels are less sure, since its starting structures and spins come from semilocal functionals, and a hybrid too can misplace such a shell. The search stops at a charge of −1, though the defect may have room for more electrons. So a level may be missing where the Fermi level is high."]}, "run_times": ["HSE06 single point, with a search for lower states, in our DFT code (128 atoms): 14 s on one H200.", "HSE06 relaxation, with a search for lower states, in our DFT code (128 atoms): 9 s on one H200.", "HSE06 band edges of the host in our DFT code (2 atoms): 4 s on 16 vCPUs (AMD EPYC).", "HSE06 relaxation, with a search for lower states, in our DFT code, 8 runs (129 atoms): 340 to 806 s each on 8 vCPUs (AMD EPYC, Intel Xeon).", "DD-RSH-CAM single point, with a search for lower states, in our DFT code (128 atoms): 24 s on one H200.", "DD-RSH-CAM relaxation, with a search for lower states, in our DFT code (128 atoms): 19 s on one H200.", "DD-RSH-CAM band edges of the host in our DFT code (2 atoms): 6 s on 16 vCPUs (AMD EPYC).", "DD-RSH-CAM relaxation, with a search for lower states, in our DFT code, 8 runs (129 atoms): 391 to 2,427 s each on 8 vCPUs (AMD EPYC).", "HSE06 single point, with a search for lower states, in our DFT code (129 atoms): 412 s on 8 vCPUs (AMD EPYC).", "DD-RSH-CAM single point, with a search for lower states, in our DFT code (129 atoms): 1,018 s on 8 vCPUs (AMD EPYC).", "HSE06 single point of a reference in our DFT code (2 atoms): 239 s on 8 vCPUs (AMD EPYC).", "r²SCAN single point, with a search for lower states, in our DFT code, 4 runs (128 to 129 atoms): 34 to 90 s each on 8 vCPUs (AMD EPYC, Intel Xeon).", "r²SCAN single point of a reference in our DFT code (2 atoms): 28 s on 8 vCPUs (AMD EPYC).", "G₀W₀ of the host in our DFT code (2 atoms): 4 s on 32 vCPUs (AMD EPYC).", "G₀W₀ of a doped supercell in our DFT code (129 atoms): 108 s on 16 vCPUs (Intel Xeon)."]}